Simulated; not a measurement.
{"formula": "YCrTiO5", "space_group": "Pbam", "property": "altermagnetism and spin splitting", "method": {"name": "r²SCAN+U (U = 1 eV on Cr and 1.4 eV on Ti)", "program": "dft", "known_error": "Its classing of a given order agreed with a second analysis for all 137 antiferromagnets in our tests, so it is as sure as the calculated order and structure."}, "notes": ["The remaining notes are on the crystal's structure and ground state.", "In our tests on oxides, the gap in r²SCAN with a U missed measured ones by 0.5 eV on average, and was about as often too wide as too narrow.", "r²SCAN+U can choose the wrong magnetic order, or give one to a crystal that really has none."], "structure": {"cell": {"a": 7.393, "b": 8.529, "c": 5.763}, "sites": [["Y", "4g", 0.1398, 0.3298, 0], ["Cr", "4e", 0, 0, 0.2448], ["Ti", "4h", 0.1184, 0.647, 0.5], ["O", "4f", 0, 0.5, 0.2787], ["O", "4g", 0.1674, 0.0603, 0], ["O", "4h", 0.1563, 0.078, 0.5], ["O", "8i", 0.1105, 0.7894, 0.2468]], "relaxed_in": "r²SCAN+U (U = 1 eV on Cr and 1.4 eV on Ti)", "starting_structure": "a guess, made by putting other elements into another crystal's structure, and relaxing or resizing it with learned potentials"}, "values": {"is_altermagnet": false, "largest_spin_moment_within_a_sphere_μB": 2.36, "best_other_order_less_best_altermagnet_meV_per_magnetic_atom": -20}, "ground_state": {"method": "r²SCAN+U", "program": "dft", "energy_above_hull_meV_per_atom": 0, "magnetic_order": "antiferromagnetic"}, "notes_on_the_results": {"notes": ["In the calculated order, spins are opposed in all of the Cr–Cr pairs at 2.82 Å and in all at 2.94 Å. The real crystal's pattern can be another.", "It isn't an altermagnet, since an inversion takes one spin's atoms to the other's, which makes the two spins' bands the same at every k-point. Of the orders that were searched, the best altermagnet lies 20 meV per Cr higher. That compares the best order of each sort on the structure and k-points of the search's rougher runs, and so leaves out what each gains by relaxing."]}}